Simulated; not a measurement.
{"formula": "Y2Pt5Zn5", "space_group": "Pmmm", "property": "relaxed structure and formation energy", "method": {"name": "r²SCAN", "program": "our DFT code", "known_error": "On alloys and other crystals with few anions or none in our tests, it missed measured formation enthalpies by 0.05 eV per atom and volumes by 1.5% on average. Its competing phases and elements may have used any of our builds. Put on one zero, their energies agreed within 0.13 meV per atom in nine of ten, but about one magnetic run in fifty ended in another state."}, "notes": ["A learned potential took the relaxation's first steps, and DFT finished it. No distortion of lower symmetry was looked for, except any that an order of spins or orbitals brings, so the crystal may be unstable against one.", "The values with spin–orbit coupling rest on a further run, with no atom moved. All the others leave it out. In our tests on six compounds, our DFT code and VASP differed by 0.01 eV per atom on average in the coupling's effect on the formation energy.", "The hull is built from a list of measured and predicted phases of these elements, in the same method. Most of those were relaxed by a learned potential and then loosely by DFT, which in a few left the potential's cell as it was.", "In our tests the cohesive energies of 22 transition metals missed by 0.4 eV per atom on average, and a compound carries its elements' errors in proportion.", "The states at the Fermi level are averaged over about 0.1 eV.", "A label such as Y1 counts that element's sites, in the structure's order.", "The formation energy is relative to hcp Y (ferromagnetic in r²SCAN, unlike the real metal; the moments lower that metal by about 40 meV per Y atom), fcc Pt and hcp Zn.", "Our list of phases has no other structure of this formula, so none was compared."], "structure": {"cell": {"a": 4.307, "b": 5.206, "c": 9.179}, "sites": [["Y", "1a", 0, 0, 0], ["Y", "1g", 0, 0.5, 0.5], ["Pt", "1d", 0.5, 0, 0.5], ["Pt", "2q", 0, 0, 0.3201], ["Pt", "2r", 0, 0.5, 0.1671], ["Zn", "1f", 0.5, 0.5, 0], ["Zn", "4v", 0.5, 0.2486, 0.2491]], "relaxed_in": "r²SCAN", "before_relaxation": {"source": "a calculated one from the Alexandria database", "space_group": "Pmmm", "cell": {"a": 4.359, "b": 5.25, "c": 9.243}, "sites": [["Y", "1a", 0, 0, 0], ["Y", "1g", 0, 0.5, 0.5], ["Pt", "1d", 0.5, 0, 0.5], ["Pt", "2q", 0, 0, 0.3219], ["Pt", "2r", 0, 0.5, 0.1669], ["Zn", "1f", 0.5, 0.5, 0], ["Zn", "4v", 0.5, 0.2492, 0.2494]]}}, "values": {"formation_energy_eV_per_atom": -0.83, "energy_above_hull_meV_per_atom": 32, "cohesive_energy_eV_per_atom": 4.5, "band_gap_eV": 0.0, "states_at_fermi_level_per_eV_per_atom": 0.4, "unenhanced_sommerfeld_coefficient_mJ_per_K2_per_mol_of_atoms": 0.95, "density_g_per_cm3": 11.94, "volume_Å3_per_atom": 17.15, "magnetic_order": "none", "formation_energy_with_spin_orbit_eV_per_atom": -0.809, "band_gap_with_spin_orbit_eV": 0.0, "states_at_fermi_level_with_spin_orbit_per_eV_per_atom": 0.39, "dimensions_of_bonding": 3, "is_polar": false, "nearest_neighbours_Å": {"Zn–Zn": 2.59, "Pt–Zn": 2.6, "Y–Pt": 2.94}, "neighbours": {"Y1": "6 Pt (2 at 2.94 and 4 at 3.02 Å) and 12 Zn (4 at 3.38 and 8 at 3.40 Å)", "Y2": "10 Pt (2 at 3.06, 4 at 3.08 and 4 at 3.38 Å) and 8 Zn at 3.41 Å", "Pt1": "4 Zn at 2.64 Å, 4 Pt at 2.71 Å and 4 Y at 3.38 Å [distorted icosahedron]", "Pt2": "4 Zn at 2.60 Å, 5 Pt (2 at 2.71, 2 at 2.96 and 1 at 3.30 Å) and 3 Y (1 at 2.94 and 2 at 3.08 Å)", "Pt3": "6 Zn (4 at 2.63 and 2 at 2.64 Å), 3 Pt (2 at 2.96 and 1 at 3.07 Å) and 3 Y (2 at 3.02 and 1 at 3.06 Å)", "Zn1": "4 Zn at 2.63 Å, 4 Pt at 2.64 Å and 4 Y at 3.38 Å [icosahedron]", "Zn2": "3 Zn (1 at 2.59, 1 at 2.62 and 1 at 2.63 Å), 5 Pt (2 at 2.60, 2 at 2.63 and 1 at 2.64 Å) and 4 Y (2 at 3.40 and 2 at 3.41 Å) [icosahedron]"}, "lowest_mixture_of_other_formulas": [{"formula": "Y2Pt4Zn3", "space_group": "Cmce", "share_of_atoms": 0.5, "formation_energy_eV_per_atom": -0.977, "structure_is_from": "OQMD"}, {"formula": "YPt2Zn3", "space_group": "P6/mmm", "share_of_atoms": 0.333, "formation_energy_eV_per_atom": -0.805, "structure_is_from": "OQMD"}, {"formula": "PtZn", "space_group": "P4/mmm", "share_of_atoms": 0.167, "formation_energy_eV_per_atom": -0.632, "structure_is_from": "the Materials Project"}], "energy_above_that_mixture_meV_per_atom": 32}, "notes_on_the_results": {"notes": ["No lower state came from starting with parallel spins. The first, coarse run had moments, which died in the relaxation."]}, "run_times": {"relaxation_and_ground_state": ["The learned potential PET-MAD, first guess at the structure, which DFT may not use (12 atoms): 14 s on 4 vCPUs (AMD EPYC).", "Our DFT code, r²SCAN single point, 5 runs (12 atoms): from 11 s (168 k-points, light settings) to 33 s (432 k-points) on 4 vCPUs (AMD EPYC), summing to 2.1 min.", "Our DFT code, r²SCAN relaxation, 2 runs (12 atoms, 180 k-points, spin-polarised, 6 steps): 23 s each on 16 vCPUs (AMD EPYC).", "Our DFT code, r²SCAN single point with band energies (12 atoms, 252 k-points, bands at 210 k-points): 15 s on 16 vCPUs (AMD EPYC).", "Our DFT code, r²SCAN single point with density of states (12 atoms, 108 k-points, 864-point k-mesh for the density of states): 11 s on 16 vCPUs (AMD EPYC).", "Our DFT code, r²SCAN+SOC single point with density of states (12 atoms, 108 k-points, 864-point k-mesh for the density of states): 41 s on 16 vCPUs (AMD EPYC).", "Together these used 39 vCPU-minutes."]}}